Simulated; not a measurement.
{"series": "Responses to fields and strains: Al0.67Sc0.33N with n P on anion sites, in a cell of 48 formula units, stress-free", "what_changes": "the number n", "about": "These values are gathered from the members' own records, and the series may have further members that aren't given here. A pair of members is compared in the methods that have both. The methods disagree on it if two put it in opposite orders, each by more than any stated margin, and it's otherwise too close to tell if one is within that margin. Signs are counted likewise. A percentage is null where the mean size is within the margin. Agreement between methods doesn't show that they're right.", "quantities": [{"quantity": "the wurtzite phase's static permittivity along c", "methods_and_checks": ["DFT, for one domain at 0 K, from structures that the learned potential PET-MAD proposed. Each functional has its own relaxations. Against measurements, the static permittivity of stress-free cells in r²SCAN+rVV10 had errors of −35 to +15% (9 values) in AlN and its alloys."], "members": [{"member": "n = 0 (Al32Sc16N48)", "r²SCAN+rVV10": 12.93, "r²SCAN": 12.89, "PBEsol": 13.91, "LDA": 13.76, "HSE06": 12.78}, {"member": "n = 1 (Al32Sc16PN47)", "r²SCAN+rVV10": 13.43, "r²SCAN": 13.44, "PBEsol": 14.47, "LDA": 14.27, "HSE06": 13.26}, {"member": "n = 2 (Al32Sc16P2N46)", "r²SCAN+rVV10": 12.92, "r²SCAN": 12.92, "PBEsol": 13.84, "LDA": 13.65, "HSE06": 12.68}, {"member": "n = 4 (Al32Sc16P4N44)", "r²SCAN+rVV10": 13.91, "r²SCAN": 14.0, "PBEsol": 15.06, "LDA": 14.81, "HSE06": 13.64}], "agreement": {"margin": 0.05, "all methods": {"on_each_member's_sign": {"agree": 4, "disagree": 0}, "on_each_pair's_order": {"agree": 5, "disagree": 0, "too_close_to_tell": 1}}, "r²SCAN against r²SCAN+rVV10": {"on_each_member's_sign": {"agree": 4, "disagree": 0}, "on_each_pair's_order": {"agree": 5, "disagree": 0, "too_close_to_tell": 1}, "mean_difference": 0.015, "mean_absolute_difference_as_percent_of_the_mean_size": 0.3, "mean_absolute_difference_in_changes_between_members_as_percent_of_their_mean_size": 11.5}, "PBEsol against r²SCAN+rVV10": {"on_each_member's_sign": {"agree": 4, "disagree": 0}, "on_each_pair's_order": {"agree": 5, "disagree": 0, "too_close_to_tell": 1}, "mean_difference": 1.02, "mean_absolute_difference_as_percent_of_the_mean_size": 7.7, "mean_absolute_difference_in_changes_between_members_as_percent_of_their_mean_size": 21.6}, "LDA against r²SCAN+rVV10": {"on_each_member's_sign": {"agree": 4, "disagree": 0}, "on_each_pair's_order": {"agree": 5, "disagree": 0, "too_close_to_tell": 1}, "mean_difference": 0.825, "mean_absolute_difference_as_percent_of_the_mean_size": 6.2, "mean_absolute_difference_in_changes_between_members_as_percent_of_their_mean_size": 15.0}, "HSE06 against r²SCAN+rVV10": {"on_each_member's_sign": {"agree": 4, "disagree": 0}, "on_each_pair's_order": {"agree": 5, "disagree": 0, "too_close_to_tell": 1}, "mean_difference": -0.208, "mean_absolute_difference_as_percent_of_the_mean_size": 1.6, "mean_absolute_difference_in_changes_between_members_as_percent_of_their_mean_size": 12.4}}}, {"quantity": "the wurtzite phase's e33, in C/m²", "methods_and_checks": ["DFT, for one domain at 0 K, from structures that the learned potential PET-MAD proposed. Each functional has its own relaxations. Against measurements, the constants e of stress-free cells in r²SCAN+rVV10 had errors of −13 to +24% (14 values) in AlN and its alloys."], "members": [{"member": "n = 0 (Al32Sc16N48)", "r²SCAN+rVV10": 2.52, "r²SCAN": 2.41, "PBEsol": 2.69, "LDA": 2.85, "HSE06": 2.53}, {"member": "n = 1 (Al32Sc16PN47)", "r²SCAN+rVV10": 2.45, "r²SCAN": 2.36, "PBEsol": 2.61, "LDA": 2.75, "HSE06": 2.46}, {"member": "n = 2 (Al32Sc16P2N46)", "r²SCAN+rVV10": 2.13, "r²SCAN": 2.05, "PBEsol": 2.23, "LDA": 2.35, "HSE06": 2.12}, {"member": "n = 4 (Al32Sc16P4N44)", "r²SCAN+rVV10": 1.87, "r²SCAN": 1.79, "PBEsol": 1.98, "LDA": 2.09, "HSE06": 1.85}], "agreement": {"margin": 0.015, "all methods": {"on_each_member's_sign": {"agree": 4, "disagree": 0}, "on_each_pair's_order": {"agree": 6, "disagree": 0}}, "r²SCAN against r²SCAN+rVV10": {"on_each_member's_sign": {"agree": 4, "disagree": 0}, "on_each_pair's_order": {"agree": 6, "disagree": 0}, "mean_difference": -0.09, "mean_absolute_difference_as_percent_of_the_mean_size": 4.0, "mean_absolute_difference_in_changes_between_members_as_percent_of_their_mean_size": 4.4}, "PBEsol against r²SCAN+rVV10": {"on_each_member's_sign": {"agree": 4, "disagree": 0}, "on_each_pair's_order": {"agree": 6, "disagree": 0}, "mean_difference": 0.135, "mean_absolute_difference_as_percent_of_the_mean_size": 6.0, "mean_absolute_difference_in_changes_between_members_as_percent_of_their_mean_size": 11.5}, "LDA against r²SCAN+rVV10": {"on_each_member's_sign": {"agree": 4, "disagree": 0}, "on_each_pair's_order": {"agree": 6, "disagree": 0}, "mean_difference": 0.267, "mean_absolute_difference_as_percent_of_the_mean_size": 11.9, "mean_absolute_difference_in_changes_between_members_as_percent_of_their_mean_size": 18.1}, "HSE06 against r²SCAN+rVV10": {"on_each_member's_sign": {"agree": 4, "disagree": 0}, "on_each_pair's_order": {"agree": 6, "disagree": 0}, "mean_difference": -0.0025, "mean_absolute_difference_as_percent_of_the_mean_size": 0.6, "mean_absolute_difference_in_changes_between_members_as_percent_of_their_mean_size": 4.8}}}, {"quantity": "the wurtzite phase's d33 with its plane clamped, in pm/V", "methods_and_checks": ["DFT, for one domain at 0 K, from structures that the learned potential PET-MAD proposed. Each functional has its own relaxations. Against measurements, the constants d of stress-free cells in r²SCAN+rVV10 had errors of −22 to +28% (9 values) in AlN and its alloys."], "members": [{"member": "n = 0 (Al32Sc16N48)", "r²SCAN+rVV10": 12.06, "r²SCAN": 11.32, "PBEsol": 14.52, "LDA": 15.29, "HSE06": 12.17}, {"member": "n = 1 (Al32Sc16PN47)", "r²SCAN+rVV10": 11.48, "r²SCAN": 10.91, "PBEsol": 13.66, "LDA": 14.1, "HSE06": 11.59}, {"member": "n = 2 (Al32Sc16P2N46)", "r²SCAN+rVV10": 9.18, "r²SCAN": 8.78, "PBEsol": 10.56, "LDA": 10.85, "HSE06": 9.17}, {"member": "n = 4 (Al32Sc16P4N44)", "r²SCAN+rVV10": 7.8, "r²SCAN": 7.45, "PBEsol": 9.1, "LDA": 9.3, "HSE06": 7.72}], "agreement": {"margin": 0.05, "all methods": {"on_each_member's_sign": {"agree": 4, "disagree": 0}, "on_each_pair's_order": {"agree": 6, "disagree": 0}}, "r²SCAN against r²SCAN+rVV10": {"on_each_member's_sign": {"agree": 4, "disagree": 0}, "on_each_pair's_order": {"agree": 6, "disagree": 0}, "mean_difference": -0.515, "mean_absolute_difference_as_percent_of_the_mean_size": 5.1, "mean_absolute_difference_in_changes_between_members_as_percent_of_their_mean_size": 8.9}, "PBEsol against r²SCAN+rVV10": {"on_each_member's_sign": {"agree": 4, "disagree": 0}, "on_each_pair's_order": {"agree": 6, "disagree": 0}, "mean_difference": 1.83, "mean_absolute_difference_as_percent_of_the_mean_size": 18.1, "mean_absolute_difference_in_changes_between_members_as_percent_of_their_mean_size": 28.4}, "LDA against r²SCAN+rVV10": {"on_each_member's_sign": {"agree": 4, "disagree": 0}, "on_each_pair's_order": {"agree": 6, "disagree": 0}, "mean_difference": 2.25, "mean_absolute_difference_as_percent_of_the_mean_size": 22.3, "mean_absolute_difference_in_changes_between_members_as_percent_of_their_mean_size": 40.7}, "HSE06 against r²SCAN+rVV10": {"on_each_member's_sign": {"agree": 4, "disagree": 0}, "on_each_pair's_order": {"agree": 6, "disagree": 0}, "mean_difference": 0.0325, "mean_absolute_difference_as_percent_of_the_mean_size": 0.8, "mean_absolute_difference_in_changes_between_members_as_percent_of_their_mean_size": 4.6}}}, {"quantity": "the wurtzite phase's thickness coupling kt², in %", "methods_and_checks": ["DFT, for one domain at 0 K, from structures that the learned potential PET-MAD proposed. Each functional has its own relaxations. Against measurements, the coupling of stress-free cells in r²SCAN+rVV10 had errors of −4 to +94% (7 values) in AlN and its alloys."], "members": [{"member": "n = 0 (Al32Sc16N48)", "r²SCAN+rVV10": 21.0, "r²SCAN": 19.3, "PBEsol": 24.0, "LDA": 26.4, "HSE06": 21.4}, {"member": "n = 1 (Al32Sc16PN47)", "r²SCAN+rVV10": 19.1, "r²SCAN": 17.8, "PBEsol": 21.7, "LDA": 23.5, "HSE06": 19.5}, {"member": "n = 2 (Al32Sc16P2N46)", "r²SCAN+rVV10": 14.6, "r²SCAN": 13.6, "PBEsol": 16.1, "LDA": 17.4, "HSE06": 14.8}, {"member": "n = 4 (Al32Sc16P4N44)", "r²SCAN+rVV10": 10.6, "r²SCAN": 9.7, "PBEsol": 11.9, "LDA": 12.9, "HSE06": 10.6}], "agreement": {"margin": 0.15, "all methods": {"on_each_member's_sign": {"agree": 4, "disagree": 0}, "on_each_pair's_order": {"agree": 6, "disagree": 0}}, "r²SCAN against r²SCAN+rVV10": {"on_each_member's_sign": {"agree": 4, "disagree": 0}, "on_each_pair's_order": {"agree": 6, "disagree": 0}, "mean_difference": -1.23, "mean_absolute_difference_as_percent_of_the_mean_size": 7.5, "mean_absolute_difference_in_changes_between_members_as_percent_of_their_mean_size": 7.6}, "PBEsol against r²SCAN+rVV10": {"on_each_member's_sign": {"agree": 4, "disagree": 0}, "on_each_pair's_order": {"agree": 6, "disagree": 0}, "mean_difference": 2.1, "mean_absolute_difference_as_percent_of_the_mean_size": 12.9, "mean_absolute_difference_in_changes_between_members_as_percent_of_their_mean_size": 17.4}, "LDA against r²SCAN+rVV10": {"on_each_member's_sign": {"agree": 4, "disagree": 0}, "on_each_pair's_order": {"agree": 6, "disagree": 0}, "mean_difference": 3.72, "mean_absolute_difference_as_percent_of_the_mean_size": 22.8, "mean_absolute_difference_in_changes_between_members_as_percent_of_their_mean_size": 30.5}, "HSE06 against r²SCAN+rVV10": {"on_each_member's_sign": {"agree": 4, "disagree": 0}, "on_each_pair's_order": {"agree": 6, "disagree": 0}, "mean_difference": 0.25, "mean_absolute_difference_as_percent_of_the_mean_size": 1.5, "mean_absolute_difference_in_changes_between_members_as_percent_of_their_mean_size": 3.9}}}, {"quantity": "the wurtzite phase's C33, in GPa", "methods_and_checks": ["DFT, for one domain at 0 K, from structures that the learned potential PET-MAD proposed. Each functional has its own relaxations. Against measurements, the stiffness of stress-free cells in r²SCAN+rVV10 had errors of −16 to +14% (19 values) in AlN and its alloys."], "members": [{"member": "n = 0 (Al32Sc16N48)", "r²SCAN+rVV10": 209.0, "r²SCAN": 213.0, "PBEsol": 185.0, "LDA": 187.0, "HSE06": 208.0}, {"member": "n = 1 (Al32Sc16PN47)", "r²SCAN+rVV10": 214.0, "r²SCAN": 216.0, "PBEsol": 191.0, "LDA": 195.0, "HSE06": 212.0}, {"member": "n = 2 (Al32Sc16P2N46)", "r²SCAN+rVV10": 232.0, "r²SCAN": 234.0, "PBEsol": 211.0, "LDA": 217.0, "HSE06": 232.0}, {"member": "n = 4 (Al32Sc16P4N44)", "r²SCAN+rVV10": 239.0, "r²SCAN": 241.0, "PBEsol": 218.0, "LDA": 225.0, "HSE06": 240.0}], "agreement": {"margin": 1.5, "all methods": {"on_each_member's_sign": {"agree": 4, "disagree": 0}, "on_each_pair's_order": {"agree": 6, "disagree": 0}}, "r²SCAN against r²SCAN+rVV10": {"on_each_member's_sign": {"agree": 4, "disagree": 0}, "on_each_pair's_order": {"agree": 6, "disagree": 0}, "mean_difference": 2.5, "mean_absolute_difference_as_percent_of_the_mean_size": 1.1, "mean_absolute_difference_in_changes_between_members_as_percent_of_their_mean_size": 5.6}, "PBEsol against r²SCAN+rVV10": {"on_each_member's_sign": {"agree": 4, "disagree": 0}, "on_each_pair's_order": {"agree": 6, "disagree": 0}, "mean_difference": -22.2, "mean_absolute_difference_as_percent_of_the_mean_size": 10.0, "mean_absolute_difference_in_changes_between_members_as_percent_of_their_mean_size": 10.2}, "LDA against r²SCAN+rVV10": {"on_each_member's_sign": {"agree": 4, "disagree": 0}, "on_each_pair's_order": {"agree": 6, "disagree": 0}, "mean_difference": -17.5, "mean_absolute_difference_as_percent_of_the_mean_size": 7.8, "mean_absolute_difference_in_changes_between_members_as_percent_of_their_mean_size": 25.9}, "HSE06 against r²SCAN+rVV10": {"on_each_member's_sign": {"agree": 4, "disagree": 0}, "on_each_pair's_order": {"agree": 6, "disagree": 0}, "mean_difference": -0.5, "mean_absolute_difference_as_percent_of_the_mean_size": 0.4, "mean_absolute_difference_in_changes_between_members_as_percent_of_their_mean_size": 9.3}}}]}